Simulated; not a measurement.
{"formula": "CsUF6", "space_group": "R-3", "property": "refractive index and optical absorption", "method": {"name": "r²SCAN+U by independent particles, moved to HSE06's gap, without excitons, local fields, phonons or spin–orbit coupling", "program": "dft", "known_error": "We have no test on magnets, and in our tests on 54 other crystals with direct gaps over 1.2 eV, it missed the refractive index measured below the gap by 3% on average."}, "notes": ["Spin–orbit coupling, which is left out, splits a partly filled f shell, and may change the gap and this spectrum markedly.", "The onsets share the error of HSE06's gap. We have no test on such magnets, and in our tests on four magnetic dioxides of actinides HSE06 missed the measured gap by 0.3 eV on average.", "The remaining notes are on the crystal's structure and ground state.", "The ground state's moments on uranium are the spins alone, without the orbital moments that spin–orbit coupling brings. The real moments on uranium, and their order, may be quite different, or they may vanish.", "In our tests on UO₂, CeO₂ and CeF₃, the gap in r²SCAN+U was about 1 to 3 eV too narrow (against the measured gaps in Chen and Kaltsoyannis, J. Phys. Chem. C 126, 11426, 2022; Lukens et al., Chemical Science, 2023; and Itoh et al., Journal of Luminescence, 2009).", "With spin–orbit coupling a gap in r²SCAN+U is usually too narrow, so it needn't be nearer the real one than the gap without.", "r²SCAN+U can choose the wrong magnetic order, or give one to a crystal that really has none."], "caution": "The crystal's structure or ground state is in some doubt; see the notes after the results.", "values": {"refractive_index_at_long_wavelengths": 1.54, "electronic_permittivity": 2.37, "refractive_index_at_589_nm": 1.55, "refractive_index_at_589_nm_by_polarisation": {"across c": 1.55, "along c": 1.57}, "birefringence_at_long_wavelengths": 0.021, "birefringence_at_589_nm": 0.022, "abbe_number": 58, "onset_of_direct_absorption_at_1_per_μm_eV": 6.65, "onset_above_band_gap_eV": 2.32, "onset_of_direct_absorption_at_10_per_μm_eV": 7.04, "direct_absorption_at_589_nm_per_μm": 0, "efficiency_of_an_ideal_solar_cell_0.5_μm_thick_by_direct_absorption_percent": 0.0}, "structure": {"cell": {"a": 8.018, "c": 8.304}, "sites": [["Cs", "3a", 0, 0, 0], ["U", "3b", 0, 0, 0.5], ["F", "18f", 0.0462, 0.2268, 0.6506]], "relaxed_in": "r²SCAN+U (U = 1 eV on uranium)", "starting_structure": "a measured one from the Crystallography Open Database"}, "ground_state": {"method": "r²SCAN+U", "program": "dft", "energy_above_hull_meV_per_atom": 0, "magnetic_order": "ferromagnetic", "kind_of_order_is_decided_in_this_method": false}, "notes_on_the_results": {"notes": ["Every transition is moved up by 1.30 eV, which makes the least direct gap 4.34 eV, as in HSE06. That is also its band gap.", "The transition across r²SCAN+U's least direct gap, at Γ, is forbidden or nearly so: its Kane energy 2|p|²/m is under 0.01 eV. No transition at that point up to 3.0 eV higher has a mean Kane energy of 1 eV.", "Direct absorption that is under 1 per μm, but can still matter in a thick piece, begins at the least direct gap of 4.34 eV.", "Up to 11 eV, the mean ε₂, smoothed, has peaks of 2.9 at 7.2 eV, 2.2 at 8.4 eV, 2.8 at 9.2 eV and 1.3 at 10.1 eV.", "In a magnet one shift for all transitions is crude, and those within an ion's own shell, which colour many such crystals, are missing. With uranium, spin–orbit coupling could lower the edge by as much as 1.2 eV. If p, d or f levels of uranium form a band edge, spin–orbit coupling mixes them, which can brighten a weak or forbidden transition, though not one that parity forbids. r²SCAN+U misplaces the f levels of uranium, so the transitions from or to them are unreliable.", "The remaining notes are on the crystal's structure and ground state.", "The magnetic order is undecided, since the lowest states are too close to rank with confidence."]}, "run_times": {"this_property": ["HSE06 single point with band energies, 2 runs (8 atoms, 54 k-points, bands at 2 k-points, spin-polarised): 43 to 97 s each on 16 vCPUs.", "PBEsol+U single point, 2 runs (8 atoms, 3×3×3 k-mesh, spin-polarised): 3 to 4 s each on 4 vCPUs (AMD EPYC).", "PBEsol+U search for the lowest filling of the orbitals (8 atoms, 3×3×3 k-mesh, spin-polarised, light settings): 34 s on 4 vCPUs (AMD EPYC).", "r²SCAN+U single point with independent-particle optics, 2 runs (8 atoms, 432 k-points, spin-polarised): 23 s (1 k-point for the optics, 27 empty bands) and 3.8 min (43 empty bands) on 16 vCPUs (AMD EPYC).", "Together these used 1.8 vCPU-hours."]}}